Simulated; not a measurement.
{"formula": "Zr9In2Sn", "space_group": "P4/mmm", "property": "electric field gradients and quadrupole couplings", "method": {"name": "r²SCAN", "program": "dft", "known_error": "In our tests on 74 crystals, 83 quadrupole couplings of various elements lay typically 10% from the measured ones, and within 25% four times in five, though small ones can be far off."}, "notes": ["The gradients are for atoms at rest. Vzz is the tensor's principal value of largest size. A coupling is the size of eQVzz/h, for the isotope's tabulated quadrupole moment Q (Stone, IAEA, INDC(NDS)-0833, 2021). A site's number counts its element's sites in the structure's order.", "Spin–orbit coupling is left out, which can move the gradients at and beside In and Sn. In our tests it moved some heavy elements' by next to nothing, and Bi's in Bi₂Se₃ by over half."], "caution": "Some of these results are doubtful; see the notes after them.", "structure": {"cell": {"a": 4.467, "c": 13.376}, "sites": [["Zr", "1a", 0, 0, 0], ["Zr", "2e", 0, 0.5, 0.5], ["Zr", "2g", 0, 0, 0.3335], ["Zr", "4i", 0, 0.5, 0.1657], ["In", "2h", 0.5, 0.5, 0.3333], ["Sn", "1c", 0.5, 0.5, 0]], "relaxed_in": "r²SCAN", "starting_structure": "a guess, made by putting other elements into another crystal's structure, and relaxing or resizing it with learned potentials"}, "values": {"sites": {"Zr1": {"Vzz_1e21_V_per_m2": -6.15, "asymmetry": 0.0, "isotope": "91Zr", "quadrupole_coupling_size_MHz": 26.2, "highest_NQR_line_MHz": 7.85}, "Zr2": {"Vzz_1e21_V_per_m2": -2.5, "asymmetry": 0.0, "isotope": "91Zr", "quadrupole_coupling_size_MHz": 10.6, "highest_NQR_line_MHz": 3.19}, "Zr3": {"Vzz_1e21_V_per_m2": -2.74, "asymmetry": 0.0, "isotope": "91Zr", "quadrupole_coupling_size_MHz": 11.6, "highest_NQR_line_MHz": 3.49}, "Zr4": {"Vzz_1e21_V_per_m2": -4.63, "asymmetry": 0.05, "isotope": "91Zr", "quadrupole_coupling_size_MHz": 19.7, "highest_NQR_line_MHz": 5.9}, "In": {"Vzz_1e21_V_per_m2": 0.07, "asymmetry": 0.0, "Vzz_axis": "along c", "isotope": "115In", "quadrupole_coupling_size_MHz": 1.25, "highest_NQR_line_MHz": 0.209}, "Sn": {"Vzz_1e21_V_per_m2": 0.5, "asymmetry": 0.0}}}, "ground_state": {"method": "r²SCAN", "program": "dft", "energy_above_hull_meV_per_atom": 10, "magnetic_order": "none"}, "notes_on_the_results": {"notes": ["By Löwdin's projections, In's p orbital along the axis of Vzz holds 0.90 electrons, and the two across it 0.90 each on average. These counts move charge from anions to cations, so they compare only between sites with like neighbours, and to about 0.03 electron. In our tests an imbalance of under 0.2 electron followed the gradient poorly.", "At Zr1, Zr2, Zr3, Zr4 and Sn, a coarser mesh of k-points may change the gradient by up to a quarter, or by 0.04 × 10²¹ V/m² where it is small."]}, "run_times": {"this_property": ["r²SCAN single point with electric field gradients (12 atoms, 726 k-points): 12 s on 16 vCPUs (AMD EPYC).", "r²SCAN single point with electric field gradients (12 atoms, 324 k-points): 23 s on 4 vCPUs (AMD EPYC).", "r²SCAN single point (12 atoms, 324 k-points): 42 s on 4 vCPUs (Intel Xeon).", "Together these used 7.5 vCPU-minutes."]}}